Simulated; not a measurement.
{"step": "Zn(Me-amd)* → Zn* + Me-amd*", "abbreviations": {"Me-amd": "N,N'-dimethylacetamidinate, C4H9N2"}, "face": "Rh(111)", "about": "Part of a network of reactions for the thermal atomic layer deposition of Rh on itself. The slab was cut from the crystal at rev-vdW-DF2's lattice (a = 3.811 Å), and is 6.6 Å thick, with its lowest 50% of atoms held. In rev-vdW-DF2's tests of this slab with Cl, CO and an adatom, a finer k-mesh than the energies' moved an energy of adsorption by up to 0.01 eV (0.6%), a wider cell (where the site was the same) by 0.04 eV (2.1%), and more held layers by 0.06 eV (3.0%), where the percentages are of those energies' mean size. The clean slab has no moment in rev-vdW-DF2, but r²SCAN+rVV10 has a magnetic state that is 3 meV an atom lower, which isn't used.", "method": "Plane-wave PAW DFT in our DFT code. rev-vdW-DF2 made the structures and vibrations, from starts that learned potentials proposed, and r²SCAN+rVV10, optB88-vdW and RPBE are single points on those structures. optB88-vdW is close kin to rev-vdW-DF2, so their agreement shows little, and RPBE has no dispersion, so it binds large fragments too weakly. A star marks what is adsorbed. Each fragment is alone in its cell on a clean face, where a film that grows is crowded and rough. Energies are electronic, with no zero-point energy unless they say so. The slab is Rh64, with its lowest 32 atoms held, in a cell of 1.01 nm² by 25 Å, with a dipole correction. Its k-mesh is 2×2 shifted for structures and 3×3 shifted for energies, which are extrapolated from a Gaussian smearing of 0.2 eV. Each energy had a search for lower electronic states. rev-vdW-DF2's also tested for a magnet, and the other methods have spin only where it found one. Wavenumbers are with the slab held still, so by the reduced mass the stretch of a bond to one of its atoms is too low, by up to about half where that atom is much the lighter. Reactants and products are each at their lowest found, and apart, from runs that aren't among those timed here. Atoms count as bonded within 1.22 times the sum of their covalent radii plus 0.1 Å, and hollows of different stacking aren't told apart.", "search": "The learned potential PET-MAD began 32 scans, and refined the lowest, which it also tried at 24 other places. Another learned potential climbed from 32 copies of the lowest tops. DFT tried 1 of the lowest paths, and a lower one may exist. Moves between sites and conformers are taken to be faster than the step. One calculator jumped between all these structures, which is the likely cause of any warning on its trajectory's energy.", "known_errors": ["Against 15 barriers of small molecules on Ru, Rh, Ir and NiAl, derived from measurements (three are those of functionals that match molecular beams, one of them RPBE), the mean absolute error was 0.41 eV (46% of the mean size) in rev-vdW-DF2, 0.50 (55%) in r²SCAN+rVV10, 0.35 (39%) in optB88-vdW and 0.16 (18%) in RPBE. On average rev-vdW-DF2 put the 7 from the gas 0.56 eV (77%) too low, the 5 splittings on the surface 0.29 eV (31%) too low and the 3 recombinations 0.28 eV (22%) too high. In rev-vdW-DF2, 29 differences between them of over 0.2 eV (0.87 on average) were 58% off, and 86% had the right sign. So rev-vdW-DF2 missed our pass mark (0.2 eV and 25%, with differences under 50% off and 85% right in sign). RPBE met it. Trends between faces are barely tested. No measured case had a halogen, a precursor or a large ligand, or was on Mo or a silicide.", "In all 26 whole reactions that were checked against tabulated enthalpies (of metal halides, carbonyls and RuO₄), all four methods put the way from the gaseous precursor to the film too far uphill, by a mean 1.6 to 1.9 eV a molecule (47% to 57% of the mean size). Their spread doesn't show this error, and how it's shared among the steps is unknown.", "A random 162 steps were searched again on PET-MAD alone, about three times as hard and from another seed. In rev-vdW-DF2 its top was over 0.1 eV lower (about 14% of a typical barrier) in 24, and that much higher in 11. Only 10 of the lower ones were converged saddles that lead to the products, and those were at most 0.5 eV lower.", "As a test of the program alone, VASP made r²SCAN+rVV10 single points on the same structures for 1099 steps of smaller fragments without spin. Its barriers differed from our DFT code's by a mean 0.004 eV (0.6% of their mean size), and by at most 0.03."], "outcome": "The top is a saddle that was converged on DFT's forces, with a negative curvature along its mode. DFT relaxations from its two sides gave the structures before and after it. Those could stop at 0.05 eV/Å, so either may be a shelf and no true minimum.", "top_above_the_reactants_eV": {"rev-vdW-DF2": 0.01, "r²SCAN+rVV10": 0.07, "optB88-vdW": 0.0, "RPBE": 0.0, "range": "0.07 eV, of values near zero (0.07 eV without RPBE)"}, "reaction_energy_eV": {"rev-vdW-DF2": -0.26, "r²SCAN+rVV10": -0.16, "optB88-vdW": -0.26, "RPBE": -0.39, "range": "0.23 eV, 86% of their mean size (0.10 eV without RPBE)", "signs": "agree"}, "rates": {"about": "By transition-state theory, at kT/h over the highest in free energy of the top and the two sides, with no tunnelling, diffusion or count of equivalent paths. Where two fragments meet, a constant is per site, and is to be multiplied by both coverages. The adsorbate's atoms vibrate harmonically on a rigid slab, with imaginary modes and those under 50 cm⁻¹ raised to that, which understates the entropy of what is loosely bound.", "°C": [200, 300, 400], "forward": {"rev-vdW-DF2_zero_point_change_to_the_top_eV": -0.01, "rev-vdW-DF2_prefactor_over_the_top_at_300_°C_per_s": "3.1e+12", "log10_rate_constant_per_s": {"rev-vdW-DF2": [12.5, 12.5, 12.5], "r²SCAN+rVV10": [11.9, 12.0, 12.1], "optB88-vdW": [12.6, 12.6, 12.6], "RPBE": [12.6, 12.6, 12.6], "range": [0.7, 0.6, 0.5], "range_without_RPBE": [0.7, 0.6, 0.5]}}, "backward": {"rev-vdW-DF2_zero_point_change_to_the_top_eV": 0.0, "rev-vdW-DF2_prefactor_over_the_top_at_300_°C_per_s": "7.5e+11", "log10_rate_constant_per_s": {"rev-vdW-DF2": [9.0, 9.5, 9.8], "r²SCAN+rVV10": [9.5, 9.9, 10.2], "optB88-vdW": [9.1, 9.6, 9.9], "RPBE": [7.8, 8.5, 9.0], "range": [1.7, 1.4, 1.2], "range_without_RPBE": [0.5, 0.4, 0.4]}}}, "in_rev-vdW-DF2": {"apart": {"Zn(Me-amd)*": "Zn to 3 Rh; N to 1 Rh (×2)", "Zn*": "Zn to 3 Rh", "Me-amd*": "N to 1 Rh (×2)"}, "along_the_path": {"before": {"eV_against_the_top_on_the_structures_mesh": -0.01, "parting_Zn1–N6_Å": 2.18, "bonded": "Zn to 3 Rh; N to 1 Rh (×2)"}, "top": {"eV_against_the_top_on_the_structures_mesh": 0.0, "parting_Zn1–N6_Å": 2.41, "bonded": "Zn to 4 Rh; N to 1 Rh (×2)"}, "after": {"eV_against_the_top_on_the_structures_mesh": -0.15, "parting_Zn1–N6_Å": 3.42, "bonded": "Zn to 3 Rh; N to 1 Rh (×2)"}}, "at_the_top": {"bonds_to_the_slab_Å": {"Zn1–Rh(s)": [2.46, 2.47, 3.0, 3.05], "N6–Rh(s)": [2.1], "N12–Rh(s)": [2.06]}, "own_bonds_Å": {"C2–N6": 1.47, "N6–C7": 1.36, "C7–C8": 1.51, "C7–N12": 1.32, "N12–C13": 1.46}, "bader_charge_e": 0.07, "bader_charges_e": {"Zn1": 0.39, "C2": 0.31, "N6": -1.05, "C7": 0.99, "C8": 0.02, "N12": -1.06, "C13": 0.32}, "work_function_eV": {"clean": 5.43, "with_it": 3.85}, "d_band_centre_of_the_bonded_atoms_when_clean_eV": -1.77, "largest_move_of_a_slab_atom_Å": 0.13, "wavenumbers_cm-1": "48i 51 74 99 109 116 121 177 198 214 234 245 265 301 371 439 515 531 612 801 950 998 1014 1068 1077 1094 1121 1124 1320 1351 1367 1390 1402 1416 1418 1425 1437 1457 1490 2876 2885 2939 2940 2945 2963 2971 3016 3074", "structure_Å": "Zn1 0.00 0.00 2.00; C2 -1.07 2.82 2.93; H3 -1.93 2.33 2.45; H4 -1.22 3.91 2.86; H5 -1.06 2.51 3.99; N6 0.15 2.40 2.23; C7 1.35 2.68 2.81; C8 1.36 3.26 4.21; H9 2.33 3.68 4.46; H10 1.10 2.49 4.96; H11 0.61 4.06 4.28; N12 2.48 2.45 2.17; C13 3.74 2.51 2.91; H14 4.50 1.95 2.35; H15 4.11 3.55 3.00; H16 3.65 2.06 3.91; Rh(s) 1.40 -0.03 -0.02; Rh(s) -0.03 2.35 0.13; Rh(s) -0.03 -2.33 0.04; Rh(s) -1.45 0.00 -0.01; Rh(s) 2.67 2.34 0.12"}}, "run_times": ["a search for a fragment's poses with the learned potential PET-MAD (80 atoms): 688 s on 16 vCPUs (AMD EPYC).", "a search for a step's saddles with the learned potential PET-MAD (80 atoms): 1,182 s on 16 vCPUs (Intel Xeon).", "rev-vdW-DF2 search for a saddle and its ends in our DFT code, with the learned potential PET-MAD choosing the steps (80 atoms): 559 s on 16 vCPUs (Intel Xeon).", "rev-vdW-DF2 relaxation of a slab in our DFT code (64 atoms): 27 s on 16 vCPUs (AMD EPYC).", "rev-vdW-DF2 single point on a slab in our DFT code, with a search for lower electronic states, 3 runs (64 to 80 atoms): 18 to 380 s each on 16 vCPUs (AMD EPYC, Intel Xeon).", "r²SCAN+rVV10 single point on a slab in our DFT code, with a search for lower electronic states, 2 runs (64 to 80 atoms): 101 to 136 s each on 16 vCPUs (AMD EPYC).", "optB88-vdW single point on a slab in our DFT code, with a search for lower electronic states, 2 runs (64 to 80 atoms): 40 to 169 s each on 16 vCPUs (AMD EPYC, Intel Xeon).", "RPBE single point on a slab in our DFT code, with a search for lower electronic states, 2 runs (64 to 80 atoms): 29 to 44 s each on 16 vCPUs (AMD EPYC).", "searches for saddles and their ends with a learned potential, and not DFT (80 atoms): 14 s on one shared H100.", "rev-vdW-DF2 force constants of an adsorbate by finite differences in our DFT code, 3 runs (80 atoms): 387 to 691 s each on 16 vCPUs (AMD EPYC, Intel Xeon)."]}